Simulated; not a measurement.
{"formula": "EuZnSn", "space_group": "Pnma", "property": "band gap", "method": {"name": "HSE06, without phonons or spin–orbit coupling", "program": "dft", "known_error": "In our tests HSE06 closed several narrow gaps, of up to 0.3 eV, and an optical one of 0.75 eV. A zero can also be false where the real crystal has a lower symmetry."}, "notes": ["The remaining notes are on the crystal's structure and ground state.", "A real form can lie above another if it is made at high pressure or temperature. DFT can also misrank two forms, as r²SCAN puts rutile above anatase, and hcp Co above bcc.", "r²SCAN puts Eu's filled 4f levels too high, which narrows the gap of a compound of divalent Eu or closes it, and its volume can be 5% too small.", "r²SCAN can choose the wrong magnetic order in a metal."], "caution": "The crystal's structure or ground state is in some doubt; see the notes after the results.", "values": {"band_gap_eV": 0.0}, "structure": {"cell": {"a": 7.793, "b": 4.737, "c": 8.072}, "sites": [["Eu", "4c", 0.0031, 0.25, 0.2136], ["Zn", "4c", 0.3203, 0.25, 0.9168], ["Sn", "4c", 0.2113, 0.25, 0.5904]], "relaxed_in": "r²SCAN", "starting_structure": "a calculated one from the Materials Project"}, "ground_state": {"method": "r²SCAN", "program": "dft", "energy_above_hull_meV_per_atom": 8, "band_gap_eV": 0.0, "band_gap_with_spin_orbit_eV": 0.0, "magnetic_order": "ferromagnetic"}, "notes_on_the_results": {"notes": ["Neither spin has a gap at the Fermi level in HSE06.", "The remaining notes are on the crystal's structure and ground state.", "The crystal lies 8 meV per atom above another structure of this formula, one built by analogy with a form of CaZnSn, in space group P6_3mc.", "Spin–orbit coupling takes the ground state's density of states at the Fermi level from 0.30 to 0.48 per eV per atom."]}, "run_times": {"this_property": ["HSE06 single point with band energies, 2 runs (12 atoms, 54 k-points, bands at 12 k-points, spin-polarised): 13 to 14 min each on 16 vCPUs (AMD EPYC).", "PBEsol+U single point, 2 runs (12 atoms, 12 k-points, spin-polarised): 9 to 12 s each on 4 vCPUs (AMD EPYC).", "PBEsol+U search for the lowest filling of the orbitals (12 atoms, 12 k-points, spin-polarised, light settings): 37 s on 4 vCPUs (AMD EPYC).", "Together these used 7.4 vCPU-hours."]}}